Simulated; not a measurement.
{"property": "capture of carriers at a defect's level", "host": "α-Al₂O₃", "formula": "Al2O3", "space_group": "R-3c", "defect": "S on a site of O", "symbol": "S_O", "level": "(+3/+2)", "method": "Every value is calculated by DFT, and not measured, in our plane-wave PAW DFT code. Each is under its method's name: the screened hybrid HSE06; DD-r²SCAN, which is r²SCAN with a share of 1/ε∞ = 0.322 of unscreened exact exchange; the middle-range hybrid HISS; or plain r²SCAN, whose gap is too narrow. The cell has 190 sites, on r²SCAN's lattice, with one mean-value k-point and smooth cutoffs centred on 510 eV (HSE06 and HISS) and 540 eV (DD-r²SCAN and r²SCAN). Each charge's start came from a search of many sites, shapes and spins in r²SCAN and HSE06. HSE06 relaxed those starts. To find two states that a downhill path joins, one charge's structure is then given the other charge and relaxed. Each method relaxed both states at those spins, and followed each along the line through the minima, with closed shells kept unpolarised. Lower electronic states were searched for at both minima's structures, and not at the other points. The points take a looser SCF tolerance than the default, which moved a test's energy by under 0.2 meV. Where the carrier leaves its orbital on the defect, the difference of the two curves is extended as a straight line. Levels have Kumagai and Oba's correction (Phys. Rev. B 89, 195205), and count from that method's own band edges. The ions beyond the cell are added, as a second vibration that a point charge displaces, to the relaxation energies, Huang–Rhys factors, light, barriers and cross-sections. Cross-sections follow Alkauskas, Yan and Van de Walle (Phys. Rev. B 90, 075202), on each method's anharmonic curves. All take HSE06's electron–phonon coupling with the bands within 26 meV of the edge, uncorrected for the cell's charge, and a point charge's Sommerfeld factor at HSE06's harmonic mean mass. That analysis is by our own code. There is no spin–orbit coupling, dispersion term, vibrational entropy or narrowing of the gap by vibrations.", "lab_check": {"result": "This kind missed most of the marks that were set before it was compared with measurements. Only its levels passed. The figures are HSE06's, mostly for Si, Ge and GaN, and no gate oxide or silicon nitride was checked.", "levels": "Passed in HSE06 and DD-r²SCAN, and missed in the other two. 55 of 57 were found, and missed by 0.13 eV on average (10% of the gap), and by up to 0.67. DD-r²SCAN's missed by 0.13, HISS's by 0.18 and r²SCAN's by 0.28. Differences within a host missed by 0.14 eV, which is 90% of their mean size, though those over 0.2 eV had the right sign in 93% of pairs. The only three in oxides (Ga₂O₃ and ZnO) were all about 0.4 eV too shallow (34 to 71% of their depth). HSE06's gaps of GaN and AlN are 8% too narrow, and the other hybrids' 5 to 16% too wide. Oxides' gaps may be further off.", "relaxation_energies": "Missed. 20 were too large by 0.17 eV on average (53% of the measured mean), as an offset and not a factor, and the other hybrids' were larger still. In GaN about 0.07 eV of that comes from how the measured ones are defined. Changes within a host were good to 28%, and those over 0.1 eV had the right sign in 96% of pairs. Ten phonon energies were 37% too low, largely as they leave out the ions beyond the cell.", "light": "Missed. All 16 energies were too low, by 0.45 eV on average (17%; DD-r²SCAN's missed by 12% and HISS's by 11%) and by up to 1.3 in ZnO, though changes over 0.2 eV within a host all had the right sign. Ten widths in GaN were within 11% on average, but their order was unreliable.", "cross_sections": "Missed badly. 30 of 44 got a value. The 16 that release under three times their relaxation energy were off by a median factor of 10, and by up to 10⁵. The other 14 were off by a median factor of about 6,000, and by up to 10¹⁰ or more, nearly all too low, as were all 7 at attractive centres.", "barriers": "Missed. The cross-sections' own had a value for only 11, which missed by 0.02 eV on average, or as much as their size. Of the 16 classical barriers on the curves, 8 were under 0.1 eV, and the rest were 0.12 to 2.3 eV. So a high barrier or a small cross-section here doesn't show that the real capture is slow."}, "known_error": "A random sample, of 69 levels of 25 defects, was repeated in HSE06 in a cell about twice as large, at one k-point. In gaps over 2 eV the levels moved by 0.3% of the gap on average, the relaxation energies by 1.5% of their mean and the barriers by 5% of theirs. In narrower gaps those were 1.3%, 7% and 27%, the last mostly in a few cases. Cross-sections typically moved under twofold, but at worst by over 10⁵ (in Ge). By the later, fuller set of those repeats, about one in nine distances between the minima, and one in seven Huang–Rhys factors, moved by 10% or more. Searching 26 crossings in all coordinates changed their barriers by about 20% of their mean, and lowered 5 by over 0.1 eV. In a small cell, VASP's HSE06 repeated 172 sums of the two relaxation energies to 0.3% of their mean in the wider gaps, and to 0.5% in the narrower. In one more it ended in another electronic state, and was 55% higher. A barrier that rests on an extended curve is rough. Searching 47 defects again, with three times the random moves, found a state that was over 0.1 eV lower at 5 of their 154 stable charges (3%), all in oxides.", "definitions": "Q is the mass-weighted distance along the straight line from the higher charge's minimum (x = 0) to the lower's (x = 1). A charge's relaxation energy is its energy at the other's structure above its own minimum. Its phonon energy is from the cell's curvature along Q about that minimum, and its Huang–Rhys factor counts the phonons in its relaxation. A barrier on the curves is the least classical energy at which the two states meet, with the carrier at its band's edge. Tunnelling or a crossing off the line can make a real activation energy far lower, and a repulsive centre's field adds to it. Marcus's is (released − λ)²/4λ, for the mean relaxation energy λ, where the two are within twofold. A capture is inverted if it releases more than the final charge's relaxation energy. Light's energies are vertical ones, between the level and that band's edge. They're given where they lie in the gap and both charges keep the carrier on the defect, and don't show that it glows. A width is at half height, for a Gaussian. It takes one vibration along the line for all those in the cell, and so is narrower than they would give wherever soft and stiff ones both take part. A cross-section is for direct capture by many phonons alone, into one final structure, and is the coefficient over √(3kT/m), with the density-of-states mass. It leaves out capture through excited or hydrogen-like states, other vibrations, Auger capture and light, so a real one can be far larger. The carrier is taken to be in its band, though many oxides trap holes by themselves. A host's atom between the sites, with an empty site beside it, has sometimes just swung aside by about 1 Å, with its bonds whole. A small v is a vacancy.", "notes_with_values_in_HSE06_unless_they_name_another_method": ["Some of these results are doubtful; see the notes after them."], "band_gap_eV": {"HSE06": 8.11, "DD-r²SCAN": 10.15, "HISS": 9.45, "r²SCAN": 7.15}, "level_above_valence_band_eV": {"HSE06": 0.47, "DD-r²SCAN": 1.42, "HISS": 0.92, "r²SCAN": -0.2}, "distance_between_the_minima_u½Å": {"HSE06": 2.53, "DD-r²SCAN": 2.71, "HISS": 2.65, "r²SCAN": 2.24}, "longest_move_of_an_atom_Å": {"HSE06": 0.33, "DD-r²SCAN": 0.36, "HISS": 0.35, "r²SCAN": 0.29}, "part_of_each_relaxation_energy_from_ions_beyond_the_cell_eV": 0.39, "states": [{"charge": 3, "net_spin_μB": 1, "structure_in_HSE06": "One S lies 0.74 Å from a 4-fold site of O, with 1 O at 1.64 Å and 3 Al at 2.18 to 2.30 Å. Of the host's other atoms, these have drawn apart: O–Al from 1.97 to 2.73 Å.", "relaxation_is_a_rough_one_from_an_extended_curve_in": "r²SCAN", "relaxation_energy_eV": {"HSE06": 1.27, "DD-r²SCAN": 1.5, "HISS": 1.49, "r²SCAN": 0.97}, "phonon_energy_meV": {"HSE06": 38, "DD-r²SCAN": 39, "HISS": 39, "r²SCAN": 35}, "Huang_Rhys_factor": {"HSE06": 27.0, "DD-r²SCAN": 32.0, "HISS": 31.0, "r²SCAN": 20.0}}, {"charge": 2, "net_spin_μB": 0, "structure_in_HSE06": "One S lies 0.41 Å from a 4-fold site of O, with 1 O at 1.71 Å and 4 Al at 2.15 to 2.42 Å. Of the host's other atoms, these have drawn apart: O–Al from 1.97 to 2.84 Å.", "relaxation_energy_eV": {"HSE06": 1.85, "DD-r²SCAN": 2.11, "HISS": 2.1, "r²SCAN": 1.56}, "phonon_energy_meV": {"HSE06": 44, "DD-r²SCAN": 45, "HISS": 45, "r²SCAN": 44}, "Huang_Rhys_factor": {"HSE06": 37.0, "DD-r²SCAN": 42.0, "HISS": 41.0, "r²SCAN": 30.0}}], "electron_capture": {"reaction": "S_O(+3) + e⁻ → S_O(+2)", "centre": "attractive", "energy_released_eV": {"HSE06": 7.64, "DD-r²SCAN": 8.73, "HISS": 8.52, "r²SCAN": 7.35}, "barrier_on_the_curves_eV": {"HSE06": "over 2.5", "DD-r²SCAN": "over 2.5", "HISS": "over 2.5", "r²SCAN": "over 2.5"}, "Marcus's_barrier_eV": {"HSE06": "over 2.5", "DD-r²SCAN": "over 2.5", "HISS": "over 2.5", "r²SCAN": "over 2.5"}, "emitted_light_eV": {"HSE06": 5.79, "DD-r²SCAN": 6.62, "HISS": 6.42, "r²SCAN": 5.79}, "its_width_at_0_K_eV": {"HSE06": 0.81, "DD-r²SCAN": 0.85, "HISS": 0.86, "r²SCAN": 0.77}, "doubts_on_the_cross_section": "In HSE06 the capture releases over three times its relaxation energy, where one vibration gives far too little, and other routes usually take over. An attractive centre often captures much faster through its hydrogen-like states.", "direct_multiphonon_cross_section_at_300_K_cm²": {"HSE06": "under 1e-24", "DD-r²SCAN": "under 1e-24", "HISS": "under 1e-24", "r²SCAN": "under 1e-24"}, "in_HSE06": {"coupling_eV_per_u½Å": 0.034, "coupling_taken_at": "S_O(+2)", "Sommerfeld_factor_at_300_K": 30.0}}, "hole_capture": {"reaction": "S_O(+2) + h⁺ → S_O(+3)", "centre": "repulsive", "energy_released_eV": {"HSE06": 0.47, "DD-r²SCAN": 1.42, "HISS": 0.92, "r²SCAN": -0.2}, "barrier_on_the_curves_eV": {"DD-r²SCAN": 0.0, "HISS": 0.08}, "Marcus's_barrier_eV": {"HSE06": 0.19, "DD-r²SCAN": 0.02, "HISS": 0.11, "r²SCAN": 0.43}, "absorbed_light_that_frees_the_carrier_eV": {"HSE06": 2.32, "DD-r²SCAN": 3.53, "HISS": 3.03, "r²SCAN": 1.36}, "doubts_on_the_cross_section": "With the coupling at S_O(+2) instead, HSE06 gives under 1e-24 cm². A point charge overstates the repulsion of so heavy or weakly screened a carrier.", "direct_multiphonon_cross_section_at_300_K_cm²": {"HSE06": 5.3e-22, "DD-r²SCAN": 1.6e-19, "HISS": 1.5e-20, "r²SCAN": "under 1e-24"}, "its_range_among_the_hybrids_in_decades": 2.5, "in_HSE06": {"coupling_eV_per_u½Å": 0.037, "coupling_taken_at": "S_O(+3)", "Sommerfeld_factor_at_300_K": 5.9e-06, "coefficient_at_300_K_cm³_per_s": 4.2e-15, "cross_section_cm²": {"150 K": 2.8e-24, "450 K": 8.8e-21}, "its_activation_energy_near_300_K_eV": 0.19}}, "agreement_between_methods": {"the_level_lies": {"in the gap's lower half": "HSE06, DD-r²SCAN and HISS", "outside the gap": "r²SCAN"}, "the_lower_barrier_on_the_curves_is": {"the hole's": "HSE06, DD-r²SCAN, HISS and r²SCAN"}, "the_electron's_capture_is": {"inverted": "HSE06, DD-r²SCAN, HISS and r²SCAN"}, "the_hole's_capture_is": {"not inverted": "HSE06, DD-r²SCAN, HISS and r²SCAN"}, "range_of_λ_among_the_hybrids_as_percent_of_its_mean": 14}, "atoms_in_HSE06": {"orbital_that_takes_the_carrier": "By Löwdin's projections at x = 0.5 and one k-point, which can make like atoms differ, it has 41% on S1 (mostly p), 25% on O2 (mostly p) and 7% on O4 (mostly p), and 1% on the half of the atoms that is furthest from the defect.", "bonds_and_near_distances_that_change_most_Å_from_+3_to_+2": ["S1–O2 2.19 → 2.58", "Al4–S1 2.773 → 2.418", "O2–Al6 2.130 → 1.984", "Al3–O4 2.121 → 2.235", "Al2–O2 2.099 → 1.994", "Al7–O4 1.932 → 1.839", "Al5–O5 1.886 → 1.962"], "columns": "atom | place at x = 0, in Å from the defect's middle | move to x = 1, in Å | moments at x = 0 and 1, in μB | Bader charges likewise", "nearest_atoms": ["S1 | 0.00 0.00 0.00 | 0.20 0.08 0.26 | 0.40 0.00 | 0.09 -0.41", "O1 | -0.27 1.05 -1.24 | 0.04 -0.04 0.13 | 0.02 0.00 | -1.44 -1.41", "Al1 | -1.49 -0.04 1.59 | 0.00 -0.02 -0.02 | 0.01 0.00 | 2.57 2.56", "O2 | -0.27 -1.44 -1.63 | 0.06 -0.09 -0.09 | 0.30 0.00 | -1.44 -1.71", "Al2 | 1.44 -1.67 -0.43 | -0.10 0.01 -0.04 | 0.02 0.00 | 2.56 2.56", "Al3 | 1.60 1.41 -0.87 | 0.02 -0.01 -0.01 | 0.02 0.00 | 2.57 2.57", "O3 | -1.99 -1.55 0.61 | 0.02 0.00 -0.03 | 0.02 0.00 | -1.70 -1.72", "O4 | 0.53 2.56 0.56 | 0.00 0.12 0.03 | 0.06 0.00 | -1.68 -1.71", "Al4 | 1.23 1.48 2.00 | -0.05 0.02 -0.05 | 0.02 0.00 | 2.57 2.57", "Al5 | -1.22 -0.10 -2.59 | 0.06 -0.05 0.08 | 0.01 0.00 | 2.59 2.59", "Al6 | 1.31 -1.39 -3.06 | -0.04 -0.03 0.02 | 0.01 0.00 | 2.59 2.59", "O5 | -1.84 1.26 -3.74 | 0.01 -0.01 0.03 | 0.00 0.00 | -1.72 -1.72", "Al7 | 1.26 4.14 1.40 | 0.00 0.03 0.00 | 0.00 0.00 | 2.59 2.59"]}, "curves_in_HSE06": {"columns": "x | Q in u½Å | the cell's energy in eV above its own minimum, of S_O(+3) | of S_O(+2). Brackets mark a point that the curve leaves out, as one charge's electrons are changing their state there or before it, and a dash one that wasn't obtained.", "points": ["-1.39 | -3.51 | 2.613 | 8.725", "-1.05 | -2.65 | 1.418 | 6.385", "-0.71 | -1.80 | 0.622 | 4.405", "-0.37 | -0.94 | 0.161 | 2.786", "0.00 | 0.00 | 0.000 | 1.457", "0.25 | 0.63 | 0.064 | 0.817", "0.50 | 1.26 | 0.244 | 0.363", "0.75 | 1.89 | 0.521 | 0.091", "1.00 | 2.53 | 0.871 | 0.000", "1.31 | 3.31 | (1.328) | 0.145", "1.63 | 4.11 | – | 0.613", "1.94 | 4.90 | – | 1.419", "2.25 | 5.68 | – | 2.627"]}, "host_crystal": {"primitive_cell_Å": ["-4.7596 0.0000 0.0000", "2.3798 -4.1219 0.0000", "-2.3798 1.3740 4.3321"], "supercell_matrix": [[-2, -3, -1], [0, 2, -1], [3, 0, -1]], "nearest_image_Å": 12.7, "means_over_directions_in_r²SCAN": {"optical_permittivity": 3.1, "static_permittivity": 10.1, "mean_longitudinal_optical_phonon_meV": 108}, "masses_of_one_band_and_valley_in_HSE06": {"electron": {"density_of_states": 0.38, "harmonic_mean": 0.38}, "hole": {"density_of_states": 2.1, "harmonic_mean": 0.9}}}, "notes_on_the_results": {"notes_with_values_in_HSE06_unless_they_name_another_method": ["This S_O(+3) lies 0.47 eV above the lowest that was found at that charge, and so is metastable. The level between the two charges' lowest states is at 0.94 eV from the valence band's edge.", "S_O(+3) is never the lowest charge (a negative U), by at least 1.59 eV: +4 and 0 are equal at 2.05 eV from the valence band's edge.", "S_O(+2) is never the lowest charge (a negative U), by at least 0.48 eV: +4 and 0 are equal at 2.05 eV from the valence band's edge.", "In r²SCAN the level lies outside the gap, so one of the two charges would give up its carrier to a band."]}, "run_times": ["HSE06 relaxation and search for lower electronic states in our DFT code, 4 runs (190 atoms): 17 to 21 s each on one H200.", "HSE06 in our DFT code: both charges' relaxations, the points of both curves, and the searches for lower electronic states (190 atoms): 117 s on one H200.", "HSE06 relaxation of the perfect supercell, and band edges in the primitive cell, in our DFT code (190 atoms): 22 s on one H200.", "HSE06 electron–phonon couplings with the band edges in our DFT code (190 atoms): 91 s on one H200.", "DD-r²SCAN in our DFT code: both charges' relaxations, the points of both curves, and the searches for lower electronic states (190 atoms): 176 s on one H200.", "DD-r²SCAN relaxation of the perfect supercell, and band edges in the primitive cell, in our DFT code (190 atoms): 14 s on one H200.", "HISS in our DFT code: both charges' relaxations, the points of both curves, and the searches for lower electronic states (190 atoms): 191 s on one H200.", "HISS relaxation of the perfect supercell, and band edges in the primitive cell, in our DFT code (190 atoms): 28 s on one H200.", "r²SCAN in our DFT code: both charges' relaxations, the points of both curves, and the searches for lower electronic states (190 atoms): 371 s on 32 vCPUs (AMD EPYC).", "r²SCAN relaxation of the perfect supercell, and band edges in the primitive cell, in our DFT code (190 atoms): 12 s on 32 vCPUs (AMD EPYC)."]}